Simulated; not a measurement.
{"formula": "Na2CuBr4", "space_group": "C2/m", "property": "band gap", "method": {"name": "HSE06, without phonons or spin–orbit coupling", "program": "dft", "known_error": "In our tests on 44 magnetic insulators of 3d metals, HSE06 missed the measured gap, mostly an edge of absorption, by 0.7 eV on average, and was usually too wide."}, "notes": ["Whether the gap is direct is judged in the zone of the magnetic cell, which is twice as large as the crystal's primitive cell and folds its bands.", "The remaining notes are on the crystal's structure and ground state.", "r²SCAN+rVV10 can choose the wrong magnetic order, or give one to a crystal that really has none."], "structure": {"cell": {"a": 8.27, "b": 11.269, "c": 4.074, "beta": 90.62}, "sites": [["Na", "4e", 0.25, 0.25, 0], ["Cu", "2c", 0, 0, 0.5], ["Br", "4h", 0, 0.2209, 0.5], ["Br", "4i", 0.2293, 0, 0.8794]], "relaxed_in": "r²SCAN+rVV10", "starting_structure": "a calculated one, made by putting other elements into a structure from the Materials Project or the Crystallography Open Database and relaxing it with the learned potential PET-OMat"}, "values": {"band_gap_eV": 2.23, "gap_type": "indirect", "least_direct_gap_eV": 2.41, "sizes_of_the_largest_moments_within_atomic_spheres_μB": {"Cu": 0.58}}, "ground_state": {"method": "r²SCAN+rVV10", "program": "dft", "energy_above_hull_meV_per_atom": 41, "band_gap_eV": 0.9, "magnetic_order": "antiferromagnetic"}, "run_times": {"this_property": ["HSE06 single point with band energies (14 atoms, 3×3×3 k-mesh, bands at 6 k-points, spin-polarised): 54 s on 16 vCPUs (Intel Xeon)."]}}